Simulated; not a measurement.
{"formula": "C8H16CuN4O2", "space_group": "P-1", "property": "Bader charges", "method": {"name": "r²SCAN+rVV10, with Bader's analysis of the density", "program": "our DFT code", "known_error": "In our tests on over 100 crystals, our DFT code's and VASP's mean charges of an element differed by 0.01 e in the median, and by about 0.3 e at most, in perchlorates, where our DFT code's match a calculation with all the electrons."}, "notes": ["Sites are numbered by element in the order of the structure's list, and are given only where an element's atoms differ by 0.05 e or more.", "A Bader charge is not an oxidation state: in a salt it's usually smaller, and in an alloy it also counts how the atoms share the space.", "Our own script averages the atoms' charges, and gives any maximum of the density on a bond between two like atoms of a non-metal or metalloid to those atoms.", "The remaining notes are on the crystal's structure and ground state.", "Without a U, the gap in r²SCAN+rVV10 of a compound with moments on an open d shell can be several times too narrow.", "r²SCAN+rVV10 can choose the wrong magnetic order, or give one to a crystal that really has none."], "caution": "The crystal's structure or ground state is in some doubt; see the notes after the results.", "structure": {"cell": {"a": 7.397, "b": 8.599, "c": 9.155, "alpha": 77.79, "beta": 70.12, "gamma": 78.21}, "sites": [["N", "2i", 0.1348, 0.4425, 0.1333], ["N", "2i", 0.1359, 0.1792, 0.6504], ["N", "2i", 0.2263, 0.4883, 0.6296], ["N", "2i", 0.2477, 0.7231, 0.1755], ["H", "2i", 0.0177, 0.0117, 0.8434], ["H", "2i", 0.028, 0.2702, 0.4566], ["H", "2i", 0.0451, 0.9563, 0.6625], ["H", "2i", 0.1946, 0.8683, 0.9735], ["H", "2i", 0.2261, 0.1092, 0.4256], ["H", "2i", 0.2236, 0.8208, 0.3733], ["H", "2i", 0.2653, 0.3056, 0.4287], ["H", "2i", 0.3055, 0.9496, 0.1937], ["H", "2i", 0.3132, 0.6719, 0.9475], ["H", "2i", 0.3095, 0.1001, 0.7992], ["H", "2i", 0.3655, 0.566, 0.3412], ["H", "2i", 0.3844, 0.0031, 0.6297], ["H", "2i", 0.4242, 0.2054, 0.6111], ["H", "2i", 0.445, 0.8172, 0.9624], ["H", "2i", 0.4348, 0.5055, 0.1536], ["H", "2i", 0.5387, 0.6641, 0.1789], ["Cu", "2i", 0.0028, 0.382, 0.7513], ["C", "2i", 0.0027, 0.0584, 0.7272], ["C", "2i", 0.1226, 0.3427, 0.0665], ["C", "2i", 0.1644, 0.2183, 0.48], ["C", "2i", 0.2036, 0.8635, 0.2579], ["C", "2i", 0.2767, 0.608, 0.6398], ["C", "2i", 0.3037, 0.7737, 0.004], ["C", "2i", 0.3266, 0.1175, 0.6744], ["C", "2i", 0.4073, 0.6075, 0.2148], ["O", "2i", 0.1204, 0.24, 0.996], ["O", "2i", 0.3324, 0.7279, 0.6432]], "relaxed_in": "r²SCAN+rVV10", "starting_structure": "a measured one from the Crystallography Open Database"}, "values": {"mean_charges_e": {"N": -1.28, "H": 0.05, "Cu": 1.1, "C": 0.72, "O": -1.27}, "charges_of_unlike_sites_e": {"N1": -1.49, "N2": -1.07, "N3": -1.47, "N4": -1.08, "H1": 0.05, "H2": 0.04, "H3": 0.05, "H4": 0.04, "H5": 0.01, "H6": 0.04, "H7": 0.08, "H8": 0.03, "H9": 0.08, "H10": 0.05, "H11": 0.06, "H12": 0.05, "H13": 0.08, "H14": 0.01, "H15": 0.06, "H16": 0.04, "C1": 0.32, "C2": 2.02, "C3": 0.28, "C4": 0.31, "C5": 2.01, "C6": 0.3, "C7": 0.27, "C8": 0.27}, "mean_basin_volumes_Å3": {"N": 13.1, "H": 6.2, "Cu": 11.8, "C": 7.8, "O": 18.5}}, "ground_state": {"method": "r²SCAN+rVV10", "program": "our DFT code", "energy_above_hull_meV_per_atom": 179, "magnetic_order": "antiferromagnetic", "kind_of_order_is_decided_in_this_method": false}, "notes_on_the_results": {"notes": ["The remaining notes are on the crystal's structure and ground state.", "Its volume ends 10% smaller than in the measured structure from which it began. The calculation leaves out thermal and zero-point expansion.", "The magnetic order is undecided, since the lowest states are too close to rank with confidence.", "The gap depends on the order: in r²SCAN+rVV10 and on the same k-points, another state, with a net moment of 1.0 μB per formula unit, has a gap that is 0.09 eV narrower."]}, "run_times": {"this_property": ["Our DFT code, r²SCAN+rVV10 single point with Bader charges (62 atoms, 80 k-points, spin-polarised): 1.8 min on 16 vCPUs (AMD EPYC)."]}}